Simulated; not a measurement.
{"material": "GaN with As on 8.33% of the anion sites, stress-free", "series": ["Wurtzites with 4 As on anion sites, in a cell of 48 formula units, stress-free: the host changes", "GaN with n As on anion sites, in a cell of 48 formula units, stress-free: the number n changes"], "method": "Plane-wave PAW DFT in our DFT code, with static nuclei, in a neutral periodic cell of 48 formula units, Ga48N44As4. Structures were searched with the learned potential PET-MAD, which also proposed the steps, and relaxed on r²SCAN+rVV10's forces at the k-point (¼, ¼, ¼). Values in r²SCAN, PBEsol and LDA are each relaxed again in that functional, on its own lattice, and HSE06's are single points on the r²SCAN+rVV10 structures. Energies, gaps and charges are taken on four k-points that include Γ, after a search for lower electronic states, which also tries spin in the main method, and in the others if the gap is narrow. A gap is between the last filled and the first empty level there, a defect's included. The smooth cutoff is centred at 570 eV, or 510 eV in HSE06. The cell's size and c/a are free, and it keeps its hexagonal shape. Coordinations are Hoppe's effective ones, with their weighted bond lengths. The dopants' and vacancies' sites aren't searched again in the reversed state, so it can differ in energy. Uniform reversal is a climbing elastic band on which the columns of atoms along c are held in step. The atoms are otherwise free. A barrier is its top over the starting state. That top wasn't tested for a second unstable direction, so a lower way may lie beside it. The polarisation is half the charge that a reversal moves along c, by Berry phases. Those phases, and the images' and the reversed state's energies, are at (¼, ¼, ¼). The steepest slope is the field along c at which the band's own path would run downhill throughout. Nothing is relaxed in a field, so it only estimates the intrinsic coercive field. Real films switch by nuclei and moving walls, at lower fields. The free path holds no atoms, and its barrier depends on the cell's size. It was searched with PET-MAD, on which its way between the saddles rests. The other methods have only the saddle that is highest in the main one.", "known_errors": ["The checks against measurements give mean differences, for r²SCAN+rVV10 unless another method is named. Our marks were set beforehand. A value's is in brackets, and changes between compositions or stresses have to be within 50% of their size, with 80% going the right way.", "The polarisation, against the remanent one of AlScN, AlBN, AlYN, AlGdN, GaScN and ZnMgO films: 7% off on 15 values (mark 10%); the changes are 37% off; 6 of 6 go the right way. This met our marks.", "The steepest slope of a uniform reversal's energy against its polarisation, in stress-free cells, against alloy films' coercive fields: 4.0 times as large on 9 values (mark 50%). This missed our marks. In clamped AlScN it's 6 times. Films switch by nuclei and moving walls.", "That slope's relative changes, against those of coercive fields: the changes are 39% off; 12 of 14 go the right way. This met our marks.", "Barriers have no measured values. Other dopants weren't checked, nor the effects of vacancies.", "VASP's r²SCAN+rVV10 differs by 1% on 6 barriers (of 228 meV per formula unit on average).", "In undoped crystals, on 24 barriers (of 409 meV per formula unit on average), the differences from the RPA are 3% for r²SCAN+rVV10, 4% for r²SCAN, 8% for PBEsol, 4% for LDA and 2% for HSE06.", "The free path is searched twice, the second time harder, and the lower sound one is kept. ", "Our DFT code warns that the Berry phases' mesh is coarse, but 2×2×4 k-points changed 7 polarisations by 0.2% at most.", "Another quasi-random arrangement of the dopants changed 12 uniform barriers by 4% on average, and 19 meV per formula unit at most."], "starting_state": {"r²SCAN+rVV10": {"a_A": 3.242, "c_A": 5.281, "c_over_a": 1.629, "mean_u": 0.3766, "least_and_most_buckling_of_a_column_A": [0.31, 0.72], "volume_per_cation_site_A3": 24.04, "by_element": {"Ga": {"coordination": 3.8, "bond_A": 1.967, "bader_charge_e": 1.59}, "N": {"coordination": 4.0, "bond_A": 1.96, "bader_charge_e": -1.65}, "As": {"coordination": 4.1, "bond_A": 2.311, "bader_charge_e": -1.05}}}, "gap_eV": {"r²SCAN+rVV10": 1.72, "HSE06": 2.48}}, "uniform_reversal": {"by the layered hexagonal structure": {"motion": "Each buckled layer flattens, and buckles the other way.", "barrier_meV_per_formula_unit": {"r²SCAN+rVV10": 534.9, "r²SCAN": 533.9, "PBEsol": 508.1, "LDA": 528.5, "HSE06": 532.2}, "polarisation_uC_per_cm2": {"r²SCAN+rVV10": 127.9, "r²SCAN": 127.3, "PBEsol": 127.3, "LDA": 130.1}, "steepest_slope_as_a_field_there_and_back_MV_per_cm": {"r²SCAN+rVV10": [39.4, 39.4], "r²SCAN": [40.0, 39.9], "PBEsol": [37.1, 37.2], "LDA": [39.0, 38.9]}, "reversed_state's_energy_meV_per_formula_unit": {"r²SCAN+rVV10": 0.0, "r²SCAN": 0.0, "PBEsol": 0.0, "LDA": 0.0}, "r²SCAN+rVV10": {"anions'_mean_travel_against_the_cations_A": 1.303, "effective_charge_of_an_anion_over_that_travel_e": -2.95, "images": {"charge_switched_uC_per_cm2": [0.0, 3.9, 11.9, 27.0, 51.2, 85.3, 127.9, 171.0, 205.1, 230.1, 245.0, 252.2, 255.8], "energy_meV_per_formula_unit": [0.0, 14.6, 55.7, 133.3, 275.2, 448.9, 535.5, 447.3, 272.8, 126.0, 50.1, 13.3, 0.0], "largest_force_left_eV_per_A": 0.03}}, "top": {"r²SCAN+rVV10": {"a_A": 3.345, "c_A": 5.0, "c_over_a": 1.495, "mean_u": 0.5, "least_and_most_buckling_of_a_column_A": [0.0, 0.0], "volume_per_cation_site_A3": 24.23, "by_element": {"Ga": {"coordination": 2.9, "bond_A": 1.918, "bader_charge_e": 1.62}, "N": {"coordination": 3.1, "bond_A": 1.909, "bader_charge_e": -1.67}, "As": {"coordination": 4.6, "bond_A": 2.319, "bader_charge_e": -1.03}}}, "gap_eV": {"r²SCAN+rVV10": 1.41, "HSE06": 2.15}}}}, "lowest_free_path_found": {"search": "PET-MAD relaxed 10 paths, towards 1 reversed state. The one that was kept, by its r²SCAN+rVV10 top, began as the route by the layered hexagonal structure, taken by single columns. It has 20 high summits in PET-MAD, of which r²SCAN+rVV10 refined 1.", "barrier_meV_per_formula_unit": {"r²SCAN+rVV10": 120.2, "r²SCAN": 113.0, "PBEsol": 112.6, "LDA": 120.3, "HSE06": 109.6}, "r²SCAN+rVV10": {"barrier_eV_per_cell": 5.77, "barrier_over_the_lowest_uniform_one": 0.22, "columns_at_the_top": {"under a fifth of the way": 17, "on their way": 1, "over four fifths of the way": 6}}, "top": {"r²SCAN+rVV10": {"a_A": 3.256, "c_A": 5.385, "c_over_a": 1.654, "mean_u": 0.4424, "least_and_most_buckling_of_a_column_A": [-0.73, 0.76], "volume_per_cation_site_A3": 24.71, "by_element": {"Ga": {"coordination": 3.7, "bond_A": 1.963, "bader_charge_e": 1.59}, "N": {"coordination": 3.9, "bond_A": 1.956, "bader_charge_e": -1.65}, "As": {"coordination": 4.0, "bond_A": 2.305, "bader_charge_e": -1.01}}}, "gap_eV": {"r²SCAN+rVV10": 1.66, "HSE06": 2.43}}}, "changes": {"from": "GaN, stress-free", "the barrier to uniform reversal by the layered hexagonal structure, in meV per formula unit": {"r²SCAN+rVV10": 44.7, "r²SCAN": 38.5, "PBEsol": 40.0, "LDA": 41.5, "HSE06": 42.5, "methods_agree_on_the_sign": "yes"}, "the barrier on the lowest free path found, in meV per formula unit": {"r²SCAN+rVV10": -6.0, "r²SCAN": -7.0, "PBEsol": -5.9, "LDA": -6.3, "HSE06": -6.8, "methods_agree_on_the_sign": "yes"}, "the polarisation that reverses by the layered hexagonal structure, in μC/cm²": {"r²SCAN+rVV10": -6.3, "r²SCAN": -6.2, "PBEsol": -6.4, "LDA": -6.5, "methods_agree_on_the_sign": "yes"}}, "r²SCAN+rVV10_structure_at_the_top_by_the_layered_hexagonal_structure": {"cell_A": [[10.035, 0.0, 0.0], [0.0, 11.588, 0.0], [0.0, 0.0, 10.0]], "fractional_positions": {"Ga": "0.0020 0.0034 0.9691; 0.1432 0.2652 0.9692; 0.0024 0.1739 0.2192; 0.1702 0.4150 0.2191; 0.0020 0.0034 0.4691; 0.1432 0.2652 0.4692; 0.0024 0.1739 0.7192; 0.1702 0.4150 0.7191; 0.9965 0.5017 0.9692; 0.1643 0.7428 0.9691; 0.0234 0.6515 0.2191; 0.1646 0.9133 0.2192; 0.9965 0.5017 0.4692; 0.1643 0.7428 0.4691; 0.0234 0.6515 0.7191; 0.1646 0.9133 0.7192; 0.3334 0.9656 0.9693; 0.5234 0.2652 0.9691; 0.3333 0.1616 0.2192; 0.4963 0.4151 0.2191; 0.3334 0.9656 0.4693; 0.5234 0.2652 0.4691; 0.3333 0.1616 0.7192; 0.4963 0.4151 0.7191; 0.3334 0.5012 0.9691; 0.5025 0.7427 0.9692; 0.3332 0.6653 0.2192; 0.5019 0.9132 0.2192; 0.3334 0.5012 0.4691; 0.5025 0.7427 0.4692; 0.3332 0.6653 0.7192; 0.5019 0.9132 0.7192; 0.6647 0.0035 0.9691; 0.8334 0.2514 0.9691; 0.6641 0.1740 0.2191; 0.8333 0.4155 0.2192; 0.6647 0.0035 0.4691; 0.8334 0.2514 0.4691; 0.6641 0.1740 0.7191; 0.8333 0.4155 0.7192; 0.6703 0.5016 0.9692; 0.8333 0.7551 0.9691; 0.6432 0.6515 0.2193; 0.8332 0.9510 0.2191; 0.6703 0.5016 0.4692; 0.8333 0.7551 0.4691; 0.6432 0.6515 0.7193; 0.8332 0.9510 0.7191", "N": "0.0083 0.0102 0.2192; 0.1658 0.2533 0.2192; 0.9938 0.1689 0.4692; 0.1639 0.4257 0.4691; 0.0083 0.0102 0.7192; 0.1658 0.2533 0.7192; 0.9938 0.1689 0.9692; 0.1639 0.4257 0.9691; 0.0028 0.4910 0.2192; 0.1728 0.7478 0.2191; 0.0009 0.6634 0.4691; 0.1584 0.9064 0.4692; 0.0028 0.4910 0.7192; 0.1728 0.7478 0.7191; 0.0009 0.6634 0.9691; 0.1584 0.9064 0.9692; 0.3334 0.9884 0.2193; 0.5009 0.2534 0.2190; 0.5028 0.4257 0.4691; 0.3334 0.9884 0.7193; 0.5009 0.2534 0.7190; 0.5028 0.4257 0.9691; 0.3333 0.5001 0.2191; 0.4939 0.7476 0.2192; 0.3333 0.6657 0.4692; 0.5084 0.9064 0.4692; 0.3333 0.5001 0.7191; 0.4939 0.7476 0.7192; 0.3333 0.6657 0.9692; 0.5084 0.9064 0.9692; 0.6582 0.0103 0.2191; 0.8333 0.2509 0.2191; 0.6728 0.1690 0.4691; 0.8334 0.4166 0.4692; 0.6582 0.0103 0.7191; 0.8333 0.2509 0.7191; 0.6728 0.1690 0.9691; 0.8334 0.4166 0.9692; 0.6639 0.4910 0.2192; 0.6658 0.6632 0.4693; 0.8333 0.9282 0.4690; 0.6639 0.4910 0.7192; 0.6658 0.6632 0.9693; 0.8333 0.9282 0.9690", "As": "0.3333 0.1612 0.4692; 0.3333 0.1612 0.9692; 0.8334 0.7555 0.2191; 0.8334 0.7555 0.7191"}}, "run_times": ["one route's r²SCAN+rVV10 relaxations and elastic bands in our DFT code, with starts and steps from PET-MAD (96 atoms): 2,711 s on 8 vCPUs (Intel Xeon).", "a search for paths with PET-MAD, and its r²SCAN+rVV10 saddles in our DFT code, 2 runs (96 atoms): 2,196 to 4,528 s each on 16 vCPUs (AMD EPYC).", "r²SCAN+rVV10 single points in our DFT code, with a search for lower electronic states and Bader charges (96 atoms): 1,218 s on 8 vCPUs (Intel Xeon).", "the phases, bands and saddle relaxed again in r²SCAN, in our DFT code, with steps from PET-MAD (96 atoms): 1,154 s on 8 vCPUs (Intel Xeon).", "r²SCAN single points in our DFT code, with a search for lower electronic states (96 atoms): 169 s on 8 vCPUs (AMD EPYC).", "the phases, bands and saddle relaxed again in PBEsol, in our DFT code, with steps from PET-MAD (96 atoms): 711 s on 8 vCPUs (Intel Xeon).", "PBEsol single points in our DFT code, with a search for lower electronic states (96 atoms): 176 s on 8 vCPUs (Intel Xeon).", "the phases, bands and saddle relaxed again in LDA, in our DFT code, with steps from PET-MAD (96 atoms): 628 s on 8 vCPUs (Intel Xeon).", "LDA single points in our DFT code, with a search for lower electronic states (96 atoms): 158 s on 8 vCPUs (Intel Xeon).", "HSE06 single points in our DFT code, with a search for lower electronic states (96 atoms): 94 s on one H100.", "r²SCAN+rVV10 single points in our DFT code, with a search for lower electronic states and Berry phases (96 atoms): 209 s on 8 vCPUs (AMD EPYC).", "r²SCAN single points in our DFT code, with a search for lower electronic states and Berry phases (96 atoms): 395 s on 8 vCPUs (Intel Xeon).", "PBEsol single points in our DFT code, with a search for lower electronic states and Berry phases (96 atoms): 172 s on 8 vCPUs (Intel Xeon).", "LDA single points in our DFT code, with a search for lower electronic states and Berry phases (96 atoms): 143 s on 8 vCPUs (AMD EPYC)."]}